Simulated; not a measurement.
{"formula": "BaSrInGa", "space_group": "Amm2", "property": "optical response and colour of a metal", "method": {"name": "r²SCAN", "program": "dft", "known_error": "In our tests on 21 metals, its reflectance near 633 nm missed the measured one by 4 percentage points in the median, but by 19 to 28 in copper, TiN and AuAl₂, and in an earlier test by 38 in VN."}, "notes": ["The spectrum is that of independent particles, without local fields or spin–orbit coupling. The free electrons' damping isn't calculated, but taken as 0.1 eV. The transitions between bands are smeared by 0.1 eV, and their lifetimes, which would smooth peaks and dips, are left out.", "A reflectance is a flat surface's at normal incidence, and the colour is that of its mirror reflection in daylight. They and ε are means over polarisations. The film is free-standing and has that mean ε, and the sunlight is AM1.5G. The sphere is far smaller than the wavelength, and a value for a range is a mean over photon energy. The dip is the lowest clear local minimum from 390 to 750 nm, and its place is only rough.", "The lowest plasmon is taken as the first energy at which ε₁ rises through zero with an ε₂ under 2, or under 5 if that zero is sharp. The strongest peak of energy loss can lie far higher. Over 8 eV ε₁ often grazes zero, so the plasmon can be many eV wide, and another zero could have counted. Its energy hasn't been tested against measurement."], "structure": {"cell": {"a": 4.796, "b": 4.598, "c": 13.053}, "sites": [["Ba", "2a", 0, 0, 0], ["Sr", "2b", 0.5, 0, 0.289], ["In", "2b", 0.5, 0, 0.5926], ["Ga", "2a", 0, 0, 0.72]], "relaxed_in": "r²SCAN", "starting_structure": "a calculated one from the Alexandria database"}, "values": {"unscreened_plasma_energy_of_free_electrons_eV": 2.82, "least_unscreened_plasma_energy_over_polarisations_eV": 1.08, "polarisation_of_plasmon_and_onset": "along b", "lowest_plasmon_eV": 9.96, "interband_onset_eV": null, "reflectance_percent": {"450 nm": 48, "550 nm": 50, "633 nm": 46, "650 nm": 46}, "permittivity_at_633_nm": {"ε1": 0.99, "ε2": 15}, "dip_in_reflectance": {"wavelength_nm": 650, "reflectance_percent": 46}, "interband_ε2": {"0.5 eV": 28, "0.75 eV": 25, "1 eV": 17, "1.25 eV": 17, "1.5 eV": 19, "2 eV": 15, "3 eV": 6.8, "5 eV": 4.5}, "colour_CIELAB": {"L*": 76, "a*": -3, "b*": 1, "C*": 3}, "sunlight_absorbed_by_an_opaque_piece_percent": 47, "daylight_through_a_10_nm_film_percent": 32, "width_of_hyperbolic_range_eV": 0.16, "absorption_of_a_small_sphere_in_water_um2_per_um3": {"400 to 700 nm": 27, "700 to 1350 nm": 7.5}, "mean_interband_ε2_from_800_to_2500_nm": 21}, "ground_state": {"method": "r²SCAN", "program": "dft", "energy_above_hull_meV_per_atom": 71, "magnetic_order": "none"}, "notes_on_the_results": {"notes": ["The free electrons' plasma energy is 2.82 eV (2.2 along a, 4.2 along b and 1.1 along c). The plasmon is given for light polarised along b, where the crystal conducts best. That polarisation's ε₁ first rises through zero at 1.91 eV, but with an ε₂ of 6.6 that is too damped to count as a plasmon. The lowest zero that is sharp, or has little loss, is the plasmon at 9.96 eV.", "Up to 8 eV, the mean ε₂ of the transitions between bands has a local peak of 28 at 0.6 eV. For light polarised along b, the ε₂ of the transitions between bands is already over 1 at 0.3 eV, the lowest energy that is looked at, so no onset is given. A clear window, in which it stays under 1 just above the plasmon, is looked for only where the plasmon lies under 5 eV.", "At 633 nm, by axis, ε is 1.9 + 19i along a, 0.49 + 7.7i along b and 0.62 + 18i along c. Depending on the polarisation, it reflects 51% along a, 36% along b and 52% along c, a contrast of 15 points by the unrounded values.", "Between 0.5 and 5 eV, a small sphere of it in water absorbs with its most prominent peak at 1.80 eV, where its cross-section for each volume is 17 μm² per μm³ and ε is −2.6 + 5.8i for the polarisation that absorbs most. By 5 eV that cross-section has risen further, to 97. The sphere's plasmon needs ε₁ near −3.5 and a small ε₂.", "From 0.93 eV to 1.09 eV the crystal is hyperbolic: ε₁ is negative for one polarisation and positive for another, and in both larger in size than ε₂. The loss matters least at 1.02 eV, where ε is 3.9 + 29i along a, −16 + 12i along b and 15 + 12i along c. Its lower end is set by the positive ε₁, and just beyond it ε is 13 + 13i along c. Its upper end is set by the negative ε₁, and just beyond it ε is −11 + 11i along b."]}, "run_times": {"this_property": ["r²SCAN single point with independent-particle optics (4 atoms, 400 k-points, 100-point k-mesh for the optics, 73 bands, k·p interpolation between the k-points): 36 s on 4 vCPUs (AMD EPYC)."]}}